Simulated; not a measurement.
{"formula": "Mg3Si6P8", "space_group": "P4_332", "property": "point defect", "of": {"defect": "Si vacancy"}, "method": {"name": "HSE06 supercell at one k-point, with the atoms held where r²SCAN left them after a search in PBEsol, and corrected for its size", "program": "VASP 6.6.1, with our DFT code for the band gap and the permittivities, and pydefect 0.10.1 for the correction"}, "notes": ["VASP then ran HSE06 on six of the defect's structures and on the perfect cell, with the atoms held. Those are the states that were stable in r²SCAN or might become so, and the hybrid hasn't tested any other charge. The valence-band top is the perfect cell's highest level, moved by r²SCAN's step from its k-point to the true top, and the gap of 2.7 eV is HSE06's by our DFT code.", "The remaining notes are on the crystal's structure and ground state.", "The gap in r²SCAN is typically 20 to 30% too narrow, by our tests."], "caution": "Some of these results are doubtful; see the notes after them.", "values": {"host_band_gap_eV": 2.69, "stable_charges": [2, 1, 0, -2], "further_charges_may_be_stable": true, "transition_levels": [{"charges": "+2/+1", "above_valence_band_eV": 0.35, "below_conduction_band_eV": 2.34}, {"charges": "+1/0", "above_valence_band_eV": 0.76, "below_conduction_band_eV": 1.93}, {"charges": "0/-2", "above_valence_band_eV": 2.09, "below_conduction_band_eV": 0.6}]}, "structure": {"cell": {"a": 11.287}, "sites": [["Mg", "4a", 0.125, 0.125, 0.125], ["Mg", "8c", 0.4888, 0.4888, 0.4888], ["Si", "24e", 0.049, 0.3198, 0.4205], ["P", "8c", 0.3537, 0.3537, 0.3537], ["P", "24e", 0.1117, 0.1374, 0.3757]], "relaxed_in": "r²SCAN", "starting_structure": "a calculated one from the Open Quantum Materials Database"}, "ground_state": {"method": "r²SCAN", "program": "our DFT code", "energy_above_hull_meV_per_atom": 8, "magnetic_order": "none"}, "notes_on_the_results": {"notes": ["Charges from +2 to −4 were calculated, in a supercell of 68 atoms whose images lie 11.3 Å apart. There, at one mean-value k-point, away from Γ, VASP relaxed 27 defect structures with PBEsol, and then, with r²SCAN, the best at each charge that the defect held. A relaxation stops, often at its first step in the second functional, once it is predicted to gain under 4 meV more in the first or 8 meV in the second, and that gain is counted. One that runs out of steps may have up to 50 meV left. The size correction (after Kumagai and Oba) uses a static permittivity of 10.9.", "As the Fermi level rises through the gap, the defect's charge goes from +2 to +1, then 0, then −2. (+2/+1) lies 0.35 eV above the valence-band top and 2.34 eV below the conduction-band bottom. (+1/0) lies 0.76 eV above the valence-band top and 1.93 eV below the conduction-band bottom. (0/−2) lies 2.09 eV above the valence-band top and 0.60 eV below the conduction-band bottom. It takes more than one electron at once (negative U), and there the charge −1 lies 0.30 eV higher.", "Counting from the valence-band top, the study from r²SCAN's energies, in the same gap, has (+2/+1) at 0.39 eV; (+1/0) at 0.81 eV; (0/−2) at 2.05 eV.", "At a charge of 0, one P atom nearby moves 2.2 Å, into the empty site, and then has 2 P at 2.19 to 2.28 Å and 1 Si at 2.32 Å. At a charge of +1, with one unpaired electron and 53% of the atoms' spin on one Si, one P atom nearby moves 2.1 Å, into the empty site, and then has 2 P at 2.21 to 2.27 Å and 1 Si at 2.32 Å. At a charge of −2, its 3 nearest P (at first 2.23 to 2.32 Å away) move by up to 0.5 Å outwards and 0.5 Å inwards, and its nearest Si (at first 2.30 Å away) moves about 0.4 Å inwards, and one P and one Si have formed a bond of 2.32 Å. At a charge of +2, one P atom nearby moves 2.0 Å, into the empty site, and then has 2 P at 2.21 to 2.24 Å and 1 Si at 2.30 Å.", "At a charge of 0, +1 and +2 it has in effect become P on Si's site beside a vacancy of P. No barrier to that change was calculated, so a plain vacancy may persist, with other levels. Only the nearest neighbours are listed, so longer bonds may be left out.", "The study in r²SCAN has these doubts, which the hybrid hasn't tested. Two or more of the vacancy's holes can bond the anions around it in many ways, and the search began from few of those. In our tests on cations' vacancies a wider one lowered some states by over 1 eV, and changed the stable charges of 25 of 38, mostly by adding a positive one low in the gap. So at the charges that hold that many holes the energy may be too high, and a stable charge or a level may be missing or wrong.", "HSE06 often makes so wide a gap too narrow, by a few tenths of an eV or, in the widest, by over 2 eV, so levels may lie further from one edge or both than is given, and one just inside the true gap may be missed."], "on_the_method": {"known_error": "This sort of defect wasn't checked systematically, but donors' levels deeper than 0.1 eV were 0.3 eV from measured ones on average, and anion vacancies' 0.5 eV."}}, "run_times": {"this_property": ["Our DFT code, r²SCAN single point (68 atoms, 2×2×2 k-mesh): 41 s on 4 vCPUs (Intel Xeon).", "Our DFT code, HSE06 single point with band energies (68 atoms, 4 k-points, bands at 3 k-points): 6.2 min on 32 vCPUs (Intel Xeon).", "Our DFT code, r²SCAN single point with band energies (68 atoms, 3×3×3 k-mesh, bands at 4 k-points): 40 s on 16 vCPUs (Intel Xeon).", "Our DFT code, r²SCAN DFPT Γ-point phonons, permittivity and Born charges with their ground state (68 atoms, 3×3×3 k-mesh, further k-points of its own for the field's response): 6.9 min on 16 vCPUs (Intel Xeon).", "pydefect, finite-size charge corrections, 32 runs: 2 to 4 s each on 4 vCPUs, summing to 72 s.", "Its runs, timed or not, include those on the perfect crystal, and the semilocal search for the defect's structures."]}}